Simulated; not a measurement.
{"formula": "SrRh2SiP", "space_group": "I4mm", "property": "electric field gradients and quadrupole couplings", "method": {"name": "r²SCAN", "program": "dft", "known_error": "In our tests on 74 crystals, 83 quadrupole couplings of various elements lay typically 10% from the measured ones, and within 25% four times in five, though small ones can be far off."}, "notes": ["The gradients are for atoms at rest. Vzz is the tensor's principal value of largest size. A coupling is the size of eQVzz/h, for the isotope's tabulated quadrupole moment Q (Stone, IAEA, INDC(NDS)-0833, 2021)."], "caution": "Some of these results are doubtful; see the notes after them.", "structure": {"cell": {"a": 4.071, "c": 10.576}, "sites": [["Sr", "2a", 0, 0, 0], ["Rh", "4b", 0, 0.5, 0.2456], ["Si", "2a", 0, 0, 0.3614], ["P", "2a", 0, 0, 0.6275]], "relaxed_in": "r²SCAN", "starting_structure": "a calculated one from the Open Quantum Materials Database"}, "values": {"sites": {"Sr": {"Vzz_1e21_V_per_m2": -3.0, "asymmetry": 0.0, "Vzz_axis": "along c", "isotope": "87Sr", "quadrupole_coupling_size_MHz": 22.1, "highest_NQR_line_MHz": 3.69}, "Rh": {"Vzz_1e21_V_per_m2": -2.04, "asymmetry": 0.09}, "Si": {"Vzz_1e21_V_per_m2": 3.18, "asymmetry": 0.0}, "P": {"Vzz_1e21_V_per_m2": 2.51, "asymmetry": 0.0}}}, "ground_state": {"method": "r²SCAN", "program": "dft", "energy_above_hull_meV_per_atom": 30, "magnetic_order": "none"}, "notes_on_the_results": {"notes": ["At Rh, Si and P, a coarser mesh of k-points may change the gradient by up to a quarter, or by 0.04 × 10²¹ V/m² where it is small."]}, "run_times": {"this_property": ["r²SCAN single point with electric field gradients, 2 runs (5 atoms): 16 s (2,048 k-points) and 29 s (4,608 k-points) on 4 vCPUs (AMD EPYC)."]}}